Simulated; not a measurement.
{"formula": "SrIn2UCl8", "space_group": "Pmmm", "property": "magnetic ground state among collinear orders", "method": {"name": "r²SCAN+rVV10", "program": "dft", "known_error": "On compounds of Ce, Yb and the actinides in our tests, it told rightly whether a magnet has a net moment or is an antiferromagnet in 29 of 41, and gave moments to 30 of 43 that have no magnetic order. Its competing phases and elements may have used any of our builds. Put on one zero, their energies agreed within 0.13 meV per atom in nine of ten, but about one magnetic run in fifty ended in another state."}, "notes": ["The moments are spins alone, and a site's is that within a sphere whose radius is about 0.4 of its atom's shortest bond.", "The values with spin–orbit coupling rest on a further run, with no atom moved and the spins started along c. All the others leave it out. A small change in an actinide's spin doesn't show that the coupling matters little.", "A partly filled 5f shell has several states in r²SCAN, and a calculation can end in one that is up to 0.1 eV per atom above the lowest, with another gap and another ranking of the magnetic orders. In our tests against measurement, r²SCAN bound uranium's fluorides and chlorides too strongly, by 0.06 to 0.24 eV per atom, and most at its highest valences.", "The moments on uranium are the spins alone, without the orbital moment, which opposes the spin and is usually as large or larger. The real moments on uranium, and their order, may be quite different, or they may vanish.", "The fillings of the 5f orbitals in these states weren't compared, so some of the difference between them may not be a coupling of the spins.", "r²SCAN puts the filled 5f levels of uranium too high and the empty ones too low, so the real gap may be much wider than r²SCAN's, as it was by 1.5 to 2 eV in our tests of three dioxides.", "With spin–orbit coupling a gap in r²SCAN+rVV10 is usually too narrow, so it needn't be nearer the real one than the gap without."], "caution": "Some of these results are doubtful; see the notes after them.", "structure": {"cell": {"a": 4.823, "b": 7.402, "c": 9.599}, "sites": [["Sr", "1a", 0, 0, 0], ["In", "2t", 0.5, 0.5, 0.2428], ["U", "1c", 0, 0, 0.5], ["Cl", "2o", 0.5, 0.2373, 0], ["Cl", "2p", 0.5, 0.2068, 0.5], ["Cl", "4u", 0, 0.2206, 0.2741]], "relaxed_in": "r²SCAN+rVV10", "starting_structure": "a calculated one from the Alexandria database"}, "values": {"magnetic_order": "ferromagnetic", "kind_of_order_is_decided_in_this_method": true, "net_moment_μB_per_formula_unit": 2.0, "magnetisation_T": 0.068, "site_moments_μB": {"U": 1.93}, "with_spin_orbit": {"sizes_of_spin_moments_μB": {"U": 1.82}, "net_spin_moment_μB_per_formula_unit": 1.91}, "without_it_on_the_same_k_points": {"sizes_of_spin_moments_μB": {"U": 1.93}, "net_spin_moment_μB_per_formula_unit": 2.0}, "list_of_orders": [{"order": "spins opposed in none of the U–U pairs at 4.80 Å, all at 7.39 Å and none at 9.66 Å", "energy_meV_per_magnetic_atom": -0.1}, {"order": "parallel spins", "energy_meV_per_magnetic_atom": 0}, {"order": "spins opposed in none of the U–U pairs at 4.80 Å, none at 7.39 Å and all at 9.66 Å", "energy_meV_per_magnetic_atom": 0.1}, {"order": "spins opposed in all of the U–U pairs at 4.80 Å, all at 7.39 Å and all at 9.66 Å", "energy_meV_per_magnetic_atom": 3.0}]}, "ground_state": {"method": "r²SCAN+rVV10", "program": "dft", "energy_above_hull_meV_per_atom": 79}, "notes_on_the_results": {"notes": ["By their coarse meshes of k-points, the list's energies can be several meV off.", "The crystal's relaxation moved far from the starting structure.", "The crystal's relaxation began in space group P2/m with 12 atoms in the primitive cell, and ended within 0.03 Å of the higher symmetry of space group Pmmm.", "The crystal's strongest bonds, judged by their lengths, formed layers before its relaxation, and now form a three-dimensional network.", "This is the lowest state found from 18 collinear starts. The list's distances and energies, per U, are from rougher runs with fewer k-points, on one structure close to the final one. With the two compared states relaxed and with the full k-points, the best other state lies 76 meV per U higher. The list leaves out further states, from +3.2 up."]}}